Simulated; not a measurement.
{"step": "H in the O vacancy → the vacancy + H on a nearby anion, in a cell of charge +1", "site": "a vacancy of O", "place": "2.9 Å into the amorphous Al₂O₃ from interface 2, the N face, (000-1), of Al₀.₂₅Ga₀.₇₅N under Al₂O₃", "stack": "Al₂O₃ on Al₀.₂₅Ga₀.₇₅N(0001)", "series": ["the step H in the O vacancy → the vacancy + H on a nearby anion, in a cell of charge +1, at the O vacancy of amorphous Al₂O₃ in a stack of Al₂O₃ on Al₀.₂₅Ga₀.₇₅N(0001), by its depth at interface 2, the N face, (000-1), of Al₀.₂₅Ga₀.₇₅N under Al₂O₃", "H in the O vacancy → the vacancy + H on a nearby anion, in a cell of charge +1, at the vacancy that O184 leaves in a stack of Al₂O₃ on Al₀.₂₅Ga₀.₇₅N(0001), and in stacks of the same bonding, by the channel's share of Al"], "model": "The clean cell has 285 atoms and is 11.5 × 11.5 Å in the plane. It repeats 13 Å of Al₀.₂₅Ga₀.₇₅N and 11 Å of amorphous Al₂O₃, with no vacuum. The cell is a periodic stack of 13 Å of Al₀.₂₅Ga₀.₇₅N(0001), at GaN's r²SCAN lattice in the plane, and 11 Å of amorphous Al₂O₃, of about 3.2 g/cm³. The alloy's Al atoms lie at random, while its band edges are those of an ordered crystal. The channel's two faces have 12 N–Al, 10 Ga–O, 4 Al–O, 3 N–H and 1 Ga–H bonds. The film has just enough oxygen to close every shell. The learned potentials NEP89 and PET-MAD melted the film and cooled it over about 110 ps, with restraints that kept the faces' chosen bonds, the layers and a small dipole, and hindered its crystallising. It was chosen from several such quenches for a clean gap and a weak field in the channel, in r²SCAN, as Al₂O₃ on GaN(0001), whose elements were then changed. r²SCAN made and undid 24 defects in it, to let it settle, and relaxed its atoms and its period. A real interface has many local structures, and this is only one model. The disorder of so small a cell leaves a built-in field of about 0.6 V/nm in the film, in HSE06, which shifts its levels with depth. The Al₂O₃ has partly ordered, following the crystal, with its O in five planes, so it is no true glass, though its band edges are taken as the glass's.", "method": "Plane-wave PAW DFT in our DFT code, with waves that fade out about a cutoff of 510 eV and end at 561, the one k-point (¼, ¼, ¼) and 0.01 eV of Gaussian smearing. A model of springs sketched routes for this step, with its possible partners and the sides from which they meet. A learned potential followed those, and proposed 4 routes. The meta-GGA r²SCAN took a single point at each one's top, and relaxed the ends of each, with all atoms free in a fixed lattice. It ran a climbing-image nudged elastic band of five inner images on 2 of them, and the one with about the lowest top is given, with a preference for the named bonds and for low ends. The screened hybrid HSE06 then relaxed that route's ends and band again. The values in the double range-separated hybrid HISS are single points on HSE06's structures. A charge's periodic images are removed by this study's own solution of Komsa and Pasquarello's model for layered dielectrics. A band edge is the bulk's in the same functional, lined up by the potential in its layer. Every functional's start, top and end were solved with a search for lower electronic states. This is one step at one site of one model, and another mechanism can be lower. The energies have no vibrations, tunnelling or temperature.", "known_errors": "Against 10 measured activation energies of H₂'s reaction with dangling bonds and of the H's loss, with zero-point terms, HSE06 was 0.35 eV off on average (16% of their size). That missed our marks, but beat predicting no change between like cases. The others' mean misses were: HISS 0.36 eV (17%), r²SCAN 0.39 eV (18%). At the Si and Ge of a channel, its barriers counted from H₂ in the gas were on average 0.33 eV too low (21%), and its energies to free an H atom 0.48 eV too high (18%). Some of the measured barriers count from H₂ dissolved in the oxide, which could move that first error by 0.1 eV (6%) either way. Those are all in Si, SiGe, SiC or SiO₂, and no other material's, passivant's or step's energy was checked. In 162 cases drawn at random, a wider search from another seed found a top over 0.1 eV lower in r²SCAN for 11, by up to 1.05 eV (65% of its barrier). In 124 cases, VASP's r²SCAN barrier on the same structures differed by 0.01 eV on average (0.9%).", "notes": ["The two paths differ in whether O175–Al241 changes, so some of the functionals' spread may come from that."], "conventions": "The reaction energy is the end's less the start's. Each is this route's own local minimum, with the reactants or the products side by side, and their lowest form can lie well under it. Atoms keep their numbers in the clean stack, but for added ones and the site's own H, which follow those, and z runs across the layers. Each near atom is given in one periodic image, so a bond may cross the cell's edge. An IAO charge is an atom's charge in our DFT code's intrinsic atomic orbitals. This thin cell's gap is wider than the bulk's, so it can hold a carrier on atoms that it would leave in a thick layer.", "bonds_in_HSE06": {"broken": ["O175–Al241", "Al236–H286", "Al241–H286"], "formed": ["O175–H286", "Al236–Al241", "Al241–O270"]}, "barrier_eV": {"HSE06": 2.34, "HISS": 2.64, "r²SCAN": 2.38}, "reverse_barrier_eV": {"HSE06": 0.5, "HISS": 0.6, "r²SCAN": 0.33}, "reaction_energy_eV": {"HSE06": 1.84, "HISS": 2.04, "r²SCAN": 2.04}, "agreement_of_the_functionals": {"spread_of_the_barrier": "0.30 eV, or 13% of HSE06's barrier", "all_give_the_reaction_energy_one_sign": true}, "paths": {"HSE06": {"distance_along_it_angstrom": [0.0, 0.42, 0.85, 1.28, 1.68, 2.12, 2.54], "uncorrected_energy_eV": [0.0, 0.15, 0.63, 1.6, 2.34, 1.94, 1.84], "lengths_angstrom": {"O175–Al241": [1.75, 1.75, 1.78, 1.89, 2.04, 2.26, 2.3], "O175–H286": [2.59, 2.36, 2.06, 1.66, 1.26, 0.99, 0.97], "Al236–Al241": [2.93, 2.97, 2.92, 2.79, 2.69, 2.61, 2.57], "Al236–H286": [1.65, 1.62, 1.6, 1.71, 1.98, 2.3, 2.46], "Al241–O270": [2.62, 2.57, 2.45, 2.29, 2.13, 2.01, 2.06], "Al241–H286": [1.68, 1.66, 1.65, 1.66, 1.75, 2.05, 2.31]}}, "r²SCAN": {"distance_along_it_angstrom": [0.0, 0.41, 0.84, 1.29, 1.71, 2.08, 2.51], "uncorrected_energy_eV": [0.0, 0.15, 0.63, 1.61, 2.39, 2.14, 2.05], "lengths_angstrom": {"O175–H286": [2.58, 2.37, 2.07, 1.68, 1.24, 1.01, 0.98], "Al236–Al241": [2.92, 2.96, 2.92, 2.78, 2.68, 2.61, 2.57], "Al236–H286": [1.64, 1.62, 1.6, 1.71, 2.0, 2.26, 2.44], "Al241–O270": [2.61, 2.56, 2.44, 2.26, 2.11, 2.01, 2.07], "Al241–H286": [1.67, 1.65, 1.64, 1.66, 1.76, 2.0, 2.28]}}}, "hydrogen's_vibrations_in_r²SCAN": {"moving_atoms_with_all_others_held": ["H286"], "harmonic_modes_per_cm": {"start": [822, 1174, 1951], "top": ["1106i", 1005, 1608], "end": [733, 864, 3346]}, "zero_point_energy_to_add_eV": {"barrier": {"H": -0.083, "D": -0.059}, "reverse_barrier": {"H": -0.144, "D": -0.102}, "reaction_energy": {"H": 0.062, "D": 0.044}}}, "rates": {"about": "Estimates as (kT/h) exp(−barrier/kT), with any zero-point term above, and with no entropy or tunnelling. They are for atoms that already lie as at that end, so the supply of a reactant isn't in them. A barrier under 0.15 eV has none, nor has a path with no top between its ends, or an end that is held or that lies over a dip. The isotope ratio is from the harmonic partition functions of the modes above. An error of 0.1 eV is a factor of 18 at 125 °C, and of 6 at 400 °C.", "forward at 125 °C": {"log10_per_second": {"HSE06": -15.7, "HISS": -19.4, "r²SCAN": -16.2}, "spread_in_decades": 3.7, "rate_over_that_with_D_for_every_moving_H": 2.1}, "forward at 400 °C": {"log10_per_second": {"HSE06": -3.8, "HISS": -6.0, "r²SCAN": -4.1}, "spread_in_decades": 2.2, "rate_over_that_with_D_for_every_moving_H": 1.7}, "reverse at 125 °C": {"log10_per_second": {"HSE06": 8.4, "HISS": 7.1, "r²SCAN": 10.6}, "spread_in_decades": 3.5, "rate_over_that_with_D_for_every_moving_H": 3.8}, "reverse at 400 °C": {"log10_per_second": {"HSE06": 10.5, "HISS": 9.7, "r²SCAN": 11.8}, "spread_in_decades": 2.1, "rate_over_that_with_D_for_every_moving_H": 2.4}}, "electrons_in_HSE06": {"gap of Al₀.₂₅Ga₀.₇₅N, eV": 3.71, "start": {"iao_charges": {"H286": -0.23, "Al236": 1.29, "Al241": 1.28, "Al183": 1.25, "O175": -0.88}}, "top": {"iao_charges": {"H286": 0.22, "Al236": 1.0, "Al241": 1.05, "Al183": 1.24, "O175": -0.8}, "localised orbitals over the valence edge of Al₀.₂₅Ga₀.₇₅N": [{"eV": -0.26, "spin": "both", "filling": 1.0, "largest_shares": {"H286": 0.18, "Al236": 0.14, "O175": 0.13, "Al241": 0.12}}, {"eV": 4.99, "spin": "both", "filling": 0.0, "largest_shares": {"H286": 0.11, "Al236": 0.07, "Al241": 0.06, "O270": 0.05}}]}, "end": {"iao_charges": {"H286": 0.39, "Al236": 0.94, "Al241": 0.9, "Al183": 1.22, "O175": -0.72}, "localised orbitals over the valence edge of Al₀.₂₅Ga₀.₇₅N": [{"eV": 0.14, "spin": "both", "filling": 1.0, "largest_shares": {"Al241": 0.28, "Al236": 0.26, "O229": 0.06, "O270": 0.05}}]}}, "ends_in_HSE06": {"start": [{"atom": "H286", "bonds_angstrom": {"Al236": 1.649, "Al241": 1.678}, "bond_angles_degrees": [123.6]}, {"atom": "Al236", "bonds_angstrom": {"H286": 1.649, "O266": 1.693, "O229": 1.737, "O216": 1.765}, "bond_angles_degrees": [98.0, 101.8, 109.2, 111.6, 112.5, 122.2]}, {"atom": "Al241", "bonds_angstrom": {"H286": 1.678, "O235": 1.732, "O175": 1.746, "O215": 1.75}, "bond_angles_degrees": [98.2, 101.6, 107.3, 115.1, 115.2, 118.6]}, {"atom": "Al183", "bonds_angstrom": {"O216": 1.763, "O187": 1.776, "N12": 1.805, "O270": 1.807}, "bond_angles_degrees": [102.2, 107.4, 107.6, 110.6, 111.0, 117.6]}, {"atom": "O175", "bonds_angstrom": {"Al241": 1.746, "Al218": 1.813, "Al255": 1.863}, "bond_angles_degrees": [111.8, 116.5, 130.9]}], "end": [{"atom": "H286", "bonds_angstrom": {"O175": 0.975}}, {"atom": "Al236", "bonds_angstrom": {"O266": 1.738, "O229": 1.798, "O216": 1.805, "Al241": 2.571}, "bond_angles_degrees": [90.1, 97.5, 103.3, 106.2, 108.0, 148.3]}, {"atom": "Al241", "bonds_angstrom": {"O235": 1.759, "O215": 1.792, "O270": 2.062, "Al236": 2.571}, "bond_angles_degrees": [89.1, 90.1, 90.6, 99.7, 111.5, 148.8]}, {"atom": "Al183", "bonds_angstrom": {"O216": 1.753, "O187": 1.778, "N12": 1.819, "O270": 1.866}, "bond_angles_degrees": [105.1, 105.3, 105.8, 109.2, 113.3, 117.5]}, {"atom": "O175", "bonds_angstrom": {"H286": 0.975, "Al218": 1.862, "Al255": 1.929}, "bond_angles_degrees": [94.5, 112.5, 118.5]}]}, "near_atoms_in_HSE06_angstrom": {"start": {"H286": [0.34, -0.4, 1.31], "O175": [-0.9, -0.41, -0.96], "Al241": [-1.19, -0.78, 0.72], "Al236": [0.89, 1.14, 1.49], "O185": [1.77, -0.19, -1.16], "Al255": [0.3, -1.14, -2.18], "O229": [-0.3, 2.25, 0.89], "O215": [-2.44, 0.37, 1.12], "Al218": [-2.19, 0.67, -1.64], "O266": [2.47, 1.59, 1.06], "O235": [-1.52, -2.42, 1.17], "Al204": [1.82, 1.16, -2.34], "Al194": [-2.14, 2.22, 1.03], "O274": [-2.27, 2.29, -0.87], "O256": [1.07, 2.63, -1.77], "O232": [0.77, 0.19, -3.41], "O270": [-1.23, -0.76, 3.34], "O216": [0.98, 1.17, 3.25], "O250": [1.32, -3.2, 1.41], "O177": [-1.1, -1.59, -3.25], "O278": [-1.96, 0.94, -3.32], "Al183": [0.44, -0.38, 3.91], "O207": [-3.69, -0.27, -1.42], "Al257": [-0.3, -3.83, 0.89], "O187": [1.75, -1.47, 3.41]}, "top, those over 0.1 Å from the start": {"H286": [0.0, 0.0, 0.0], "O175": [-0.82, -0.39, -0.87], "Al241": [-1.13, -0.73, 1.11], "Al236": [0.83, 1.08, 1.43], "O229": [-0.3, 2.38, 0.97], "O270": [-1.23, -0.76, 3.24]}, "end, those over 0.1 Å from the start": {"H286": [-0.1, 0.26, -0.62], "O175": [-0.81, -0.29, -0.99], "Al241": [-1.04, -0.7, 1.26], "Al236": [0.82, 1.05, 1.52]}}, "other_routes_in_r²SCAN": ["Its top lies 0.08 eV over the given one's.", "Its end relaxed to the start's bonds, or most of the way."], "run_times": ["r²SCAN relaxation in our DFT code (285 atoms): 55 s on 16 vCPUs (AMD EPYC).", "r²SCAN single point with a search for lower states in our DFT code, 4 runs (285 atoms): 111 to 252 s each on 16 vCPUs (AMD EPYC, Intel Xeon).", "sketches of the reaction's routes from a model of springs: 3 s on 2 vCPUs (Intel Xeon).", "searches for saddles and their ends with a learned potential, and not DFT (285 atoms): 39 s on one shared H100.", "r²SCAN single point in our DFT code, 4 runs (285 atoms): 46 to 142 s each on 16 vCPUs (AMD EPYC, Intel Xeon).", "r²SCAN relaxation of a reaction's end in our DFT code, 8 runs (285 atoms): 56 to 316 s each on 16 vCPUs (AMD EPYC, AMD EPYC 9755, Intel Xeon).", "r²SCAN elastic band in our DFT code, 2 runs (285 atoms): 639 to 1,117 s each on 16 vCPUs (Intel Xeon).", "HSE06 relaxation in our DFT code (285 atoms): 322 s on 16 vCPUs (AMD EPYC).", "HSE06 single point with a search for lower states in our DFT code (285 atoms): 36 s on one H200.", "HSE06 relaxation of a reaction's end in our DFT code, 2 runs (285 atoms): 198 to 388 s each on 16 vCPUs (AMD EPYC).", "HSE06 elastic band in our DFT code (285 atoms): 1,653 s on 32 vCPUs (Intel Xeon).", "HSE06 single point with a search for lower states in our DFT code, 3 runs (285 atoms): 644 to 1,219 s each on 32 vCPUs (AMD EPYC, Intel Xeon).", "HISS single point with a search for lower states in our DFT code, 3 runs (285 atoms): 697 to 1,281 s each on 32 vCPUs (AMD EPYC, Intel Xeon).", "HISS single point with a search for lower states in our DFT code (285 atoms): 59 s on one H200.", "r²SCAN displacements of hydrogen in our DFT code, 3 runs (285 atoms): 176 to 409 s each on 16 vCPUs (AMD EPYC, Intel Xeon)."]}